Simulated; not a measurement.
{"formula": "K2MnU3O11", "space_group": "R-3c", "property": "electric field gradients and quadrupole couplings", "method": {"name": "r²SCAN+U (U = 1.7 eV on Mn and 1 eV on uranium)", "program": "dft", "known_error": "In our tests on 74 crystals, none a known magnet or with a U, 83 quadrupole couplings lay typically 10% from the measured ones, but small ones can be far off, and in four salts with nearly degenerate d orbitals Fe's Mössbauer splittings were mostly 1.6 to 3 times too large."}, "notes": ["The gradients are for atoms at rest. Vzz is the tensor's principal value of largest size. A coupling is the size of eQVzz/h, for the isotope's tabulated quadrupole moment Q (Stone, IAEA, INDC(NDS)-0833, 2021). A site's number counts its element's sites in the structure's order.", "Spin–orbit coupling is left out, which can move the gradients at and beside U. In our tests it moved some heavy elements' by next to nothing, and Bi's in Bi₂Se₃ by over half.", "The gradients are those of the magnetic state, whose order, uneven filling of the orbitals or slight distortion can give a site a gradient or an asymmetry that the structure's symmetry forbids. Where it makes a site's atoms differ, the largest is given. An NQR line leaves out the hyperfine field of that order, which would split it.", "The remaining notes are on the crystal's structure and ground state.", "In our tests on oxides of divalent Mn or Ni, the gap in r²SCAN with a U was mostly too narrow, by up to 1.8 eV.", "With spin–orbit coupling a gap in r²SCAN+U is usually too narrow, so it needn't be nearer the real one than the gap without.", "r²SCAN+U can choose the wrong magnetic order, or give one to a crystal that really has none."], "caution": "The crystal's structure or ground state is in some doubt; see the notes after the results.", "values": {"sites": {"K": {"Vzz_1e21_V_per_m2": 0.53, "asymmetry": 0.0, "isotope": "39K", "quadrupole_coupling_size_MHz": 0.766, "highest_NQR_line_MHz": 0.383}, "Mn": {"Vzz_1e21_V_per_m2": 1.0, "asymmetry": 0.0, "Vzz_axis": "along c", "isotope": "55Mn", "quadrupole_coupling_size_MHz": 7.96, "highest_NQR_line_MHz": 2.39}, "U": {"Vzz_1e21_V_per_m2": null}, "O1": {"Vzz_1e21_V_per_m2": -2.35, "asymmetry": 0.0, "isotope": "17O", "quadrupole_coupling_size_MHz": 1.45, "highest_NQR_line_MHz": 0.436}, "O2": {"Vzz_1e21_V_per_m2": -2.76, "asymmetry": 0.04, "isotope": "17O", "quadrupole_coupling_size_MHz": 1.71, "highest_NQR_line_MHz": 0.513}, "O3": {"Vzz_1e21_V_per_m2": 3.24, "asymmetry": 0.54, "isotope": "17O", "quadrupole_coupling_size_MHz": 2.01, "highest_NQR_line_MHz": 0.573}}}, "structure": {"cell": {"a": 6.841, "c": 36.893}, "sites": [["K", "12c", 0, 0, 0.1715], ["Mn", "6b", 0, 0, 0], ["U", "18e", 0.364, 0, 0.25], ["O", "12c", 0, 0, 0.0948], ["O", "18e", 0.7482, 0, 0.25], ["O", "36f", 0.0185, 0.2796, 0.5323]], "relaxed_in": "r²SCAN+U (U = 1.7 eV on Mn and 1 eV on uranium)", "starting_structure": "a measured one from the Crystallography Open Database"}, "ground_state": {"method": "r²SCAN+U", "program": "dft", "energy_above_hull_meV_per_atom": 0, "magnetic_order": "ferromagnetic"}, "notes_on_the_results": {"notes": ["In 10²¹ V/m², Vzz comes out as −57.2 (asymmetry 0.48) at U. That isn't given as a value, since the f shell may be partly filled, and this calculation can't be relied on for which of its orbitals are filled.", "By Löwdin's projections, Mn's d orbitals hold 5.17 electrons, and dxy + dx²−y² − (dxz + dyz)/2 − dz² is 0.00, with z along the axis of Vzz. These counts move charge from anions to cations, so they compare only between sites with like neighbours, and to about 0.03 electron. A positive imbalance makes Vzz more positive, but uneven p orbitals, which aren't counted, often outweigh it.", "The remaining notes are on the crystal's structure and ground state.", "The ground state's band edges weren't searched for again with spin–orbit coupling, so its gap with that may be too wide."]}, "run_times": {"this_property": ["r²SCAN+U single point with electric field gradients (34 atoms, 128 k-points, spin-polarised): 63 s on 16 vCPUs (AMD EPYC).", "r²SCAN+U single point (34 atoms, 128 k-points, spin-polarised): 75 s on 16 vCPUs (AMD EPYC).", "Together these used 37 vCPU-minutes."]}}